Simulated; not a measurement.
{"material": "Si₀.₆₈₇₅Ge₀.₃₁₂₅/Ge on Si₀.₂₅Ge₀.₇₅(001)", "family": "junctions of silicon, germanium and tin", "design": {"substrate": "Si0.25Ge0.75", "face": "001", "first": "Si0.6875Ge0.3125", "second": "Ge"}, "junction": "Si₀.₆₈₇₅Ge₀.₃₁₂₅/Ge on Si₀.₂₅Ge₀.₇₅(001)", "substrate": "Si0.25Ge0.75", "face": "001", "method": "VASP. Each layer is strained to the substrate's lattice and relaxed in r²SCAN+rVV10. Its band edges are HSE06's, plus the shift that spin–orbit coupling gives the valence edge in r²SCAN. A superlattice of the two, relaxed in r²SCAN, lines them up. An alloy's conduction edge is the centre of its lowest unfolded valley. Its valence edge comes from the centre of its cell's three top levels, split again by the standard three-band formula, with its parents' calculated splitting under this strain and the cell's own strength of spin–orbit coupling.", "check_against_measurements": {"summary": "Against 19 measured junctions on (001), the barrier for holes missed by 0.10 eV on average, which passed narrowly. Most were measured by only one laboratory each, 17 have pure silicon as one side, and only three differ in tin, by up to 10%. The four barriers for electrons all join silicon to alloys with at most 35% germanium, so those in germanium-rich or tin alloys are unchecked, as are junctions of germanium with its tin alloys, the (110) face and the gaps.", "properties": {"barrier for holes": {"bar": "met", "least_change_taken_as_resolved": "0.2 eV"}, "barrier for electrons": {"bar": "missed, with only four measured junctions against the six needed, though those were 0.05 eV off on average", "least_change_taken_as_resolved": "0.2 eV"}}}, "limits": "The atoms are at rest and the interfaces abrupt. Each layer is taken as coherent and uniform, whether or not it could be grown so. This method's gaps are mostly too small, by up to about 0.3 eV in cubic III–V compounds, 0.5 in cubic II–VI ones and 0.9 in ZnO, so it can close a narrow gap that is really open. Against the centre of the top levels in cells of 256 atoms, in r²SCAN without spin–orbit coupling, an alloy's valence edge was mostly within 0.04 eV, but up to 0.12 too low in alloys of very unlike anions, whose highest, partly localised level lay up to 0.18 above it. The small cell also mixes the valleys, so the conduction edge can lie 0.3 eV above the cell's lowest level, and is then uncertain by about 0.1.", "definition": "A barrier is the step in energy that a carrier meets in passing from the first layer into the second, as the mean of the superlattice's two interfaces. For electrons it is the second layer's conduction edge less the first's, and for holes the first layer's valence edge less the second's.", "barriers_eV": {"HSE06": {"electrons": 0.476, "holes": -0.42}, "HSE06 with spin–orbit coupling": {"electrons": 0.476, "holes": -0.503}}, "alignment_as_calculated": "of type II, with electrons in the first layer and holes in the second, whose edges lie 0.23 eV apart", "first_layer": {"material": "Si0.6875Ge0.3125", "cell": "one special quasirandom structure of 32 atoms", "unstrained_a_by_Vegards_law_A": 5.5, "mean_strain_in_plane_percent": 1.75, "strain_along_growth_axis_percent": -1.55, "mean_tensile_stress_in_plane_GPa": 3.1, "mean_bond_lengths_A": {"Ge–Ge": 2.447, "Si–Ge": 2.411, "Si–Si": 2.375}, "band_gap_eV": {"HSE06": 0.743, "HSE06 with spin–orbit coupling": 0.73}, "HSE06_valleys_above_conduction_edge_eV": {"Δ": [0.32, 0.32, 0.0], "X": [0.4, 0.41, 0.17], "L": [0.74, 0.75, 0.75, 0.74], "Γ": [1.98]}, "splitting_of_top_two_valence_bands_from_its_parents_under_this_strain_eV": 0.194, "small_cells_own_highest_level_above_the_valence_edge_eV": 0.001, "structure_before_relaxing": {"cell_A": [[7.914, 0.0, 0.0], [0.0, 7.914, 0.0], [0.0, 0.0, 10.823]], "symbols": ["Si", "Si", "Ge", "Si", "Ge", "Si", "Si", "Si", "Si", "Si", "Si", "Si", "Si", "Ge", "Si", "Si", "Ge", "Si", "Ge", "Si", "Si", "Si", "Si", "Si", "Si", "Ge", "Ge", "Ge", "Ge", "Ge", "Si", "Si"], "positions_A": [[0.0, 0.0, 0.676], [1.978, 0.0, 2.029], [1.978, 1.978, 3.382], [0.0, 1.978, 4.735], [0.0, 0.0, 6.088], [1.978, 0.0, 7.44], [1.978, 1.978, 8.793], [0.0, 1.978, 10.146], [0.0, 3.957, 0.676], [1.978, 3.957, 2.029], [1.978, 5.935, 3.382], [0.0, 5.935, 4.735], [0.0, 3.957, 6.088], [1.978, 3.957, 7.44], [1.978, 5.935, 8.793], [0.0, 5.935, 10.146], [3.957, 0.0, 0.676], [5.935, 0.0, 2.029], [5.935, 1.978, 3.382], [3.957, 1.978, 4.735], [3.957, 0.0, 6.088], [5.935, 0.0, 7.44], [5.935, 1.978, 8.793], [3.957, 1.978, 10.146], [3.957, 3.957, 0.676], [5.935, 3.957, 2.029], [5.935, 5.935, 3.382], [3.957, 5.935, 4.735], [3.957, 3.957, 6.088], [5.935, 3.957, 7.44], [5.935, 5.935, 8.793], [3.957, 5.935, 10.146]]}, "structure_after_relaxing": {"cell_A": [[7.914, 0.0, 0.0], [0.0, 7.914, 0.0], [0.0, 0.0, 10.83]], "symbols": ["Si", "Si", "Ge", "Si", "Ge", "Si", "Si", "Si", "Si", "Si", "Si", "Si", "Si", "Ge", "Si", "Si", "Ge", "Si", "Ge", "Si", "Si", "Si", "Si", "Si", "Si", "Ge", "Ge", "Ge", "Ge", "Ge", "Si", "Si"], "positions_A": [[0.004, 0.0, 0.667], [1.945, -0.021, 2.021], [1.973, 1.978, 3.373], [0.005, 1.996, 4.759], [0.009, -0.003, 6.115], [2.001, 0.005, 7.483], [1.972, 1.953, 8.826], [0.008, 1.965, 10.158], [0.028, 3.957, 0.634], [1.977, 3.978, 1.998], [1.949, 5.936, 3.352], [0.029, 5.918, 4.738], [0.005, 3.96, 6.067], [1.946, 3.953, 7.477], [1.976, 5.961, 8.819], [0.003, 5.95, 10.151], [3.952, -0.005, 0.673], [5.968, 0.003, 2.001], [5.94, 1.951, 3.397], [3.952, 1.942, 4.752], [3.95, 0.022, 6.135], [5.915, 0.001, 7.478], [5.942, 1.958, 8.83], [3.949, 1.996, 10.14], [3.928, 3.961, 0.64], [5.935, 3.952, 1.977], [5.966, 5.96, 3.373], [3.927, 5.972, 4.732], [3.954, 3.934, 6.085], [5.969, 3.958, 7.47], [5.938, 5.957, 8.823], [3.953, 5.918, 10.133]]}}, "second_layer": {"material": "Ge", "cell": "four atoms", "unstrained_a_by_Vegards_law_A": 5.65, "mean_strain_in_plane_percent": -0.96, "strain_along_growth_axis_percent": 0.76, "mean_tensile_stress_in_plane_GPa": -1.5, "mean_bond_lengths_A": {"Ge–Ge": 2.437}, "band_gap_eV": {"HSE06": 0.8, "HSE06 with spin–orbit coupling": 0.704}, "HSE06_valleys_above_conduction_edge_eV": {"L": [0.0, 0.0, 0.0, 0.0], "Δ": [0.13, 0.13, 0.3], "Γ": [0.17], "X": [0.34, 0.34, 0.48]}, "r2SCAN_splitting_of_top_two_valence_bands_eV": 0.078, "structure_before_relaxing": {"cell_A": [[3.957, 0.0, 0.0], [0.0, 3.957, 0.0], [0.0, 0.0, 5.701]], "symbols": ["Ge", "Ge", "Ge", "Ge"], "positions_A": [[0.0, 0.0, 0.713], [1.978, 0.0, 2.138], [1.978, 1.978, 3.563], [0.0, 1.978, 4.989]]}, "structure_after_relaxing": {"cell_A": [[3.957, 0.0, 0.0], [0.0, 3.957, 0.0], [0.0, 0.0, 5.693]], "symbols": ["Ge", "Ge", "Ge", "Ge"], "positions_A": [[0.0, -0.0, 0.712], [1.978, 0.0, 2.135], [1.978, 1.978, 3.558], [-0.0, 1.978, 4.981]]}}, "superlattice_before_relaxing": {"cell_A": [[7.914, 0.0, 0.0], [0.0, 7.914, 0.0], [0.0, 0.0, 33.323]], "symbols": ["Si", "Si", "Ge", "Si", "Ge", "Si", "Si", "Si", "Si", "Si", "Si", "Si", "Si", "Ge", "Si", "Si", "Ge", "Si", "Ge", "Si", "Si", "Si", "Si", "Si", "Si", "Ge", "Ge", "Ge", "Ge", "Ge", "Si", "Si", "Si", "Si", "Ge", "Si", "Si", "Si", "Si", "Si", "Ge", "Si", "Ge", "Si", "Si", "Ge", "Ge", "Ge", "Ge", "Ge", "Ge", "Ge", "Ge", "Ge", "Ge", "Ge", "Ge", "Ge", "Ge", "Ge", "Ge", "Ge", "Ge", "Ge", "Ge", "Ge", "Ge", "Ge", "Ge", "Ge", "Ge", "Ge", "Ge", "Ge", "Ge", "Ge", "Ge", "Ge", "Ge", "Ge", "Ge", "Ge", "Ge", "Ge", "Ge", "Ge", "Ge", "Ge", "Ge", "Ge", "Ge", "Ge", "Ge", "Ge", "Ge", "Ge"], "positions_A": [[0.004, 0.0, 0.667], [1.945, 7.893, 2.021], [1.973, 1.978, 3.373], [0.005, 1.996, 4.759], [0.009, 7.911, 6.115], [2.001, 0.005, 7.483], [1.972, 1.953, 8.826], [0.008, 1.965, 10.158], [0.028, 3.957, 0.634], [1.977, 3.978, 1.998], [1.949, 5.936, 3.352], [0.029, 5.918, 4.738], [0.005, 3.96, 6.067], [1.946, 3.953, 7.477], [1.976, 5.961, 8.819], [0.003, 5.95, 10.151], [3.952, 7.909, 0.673], [5.968, 0.003, 2.001], [5.94, 1.951, 3.397], [3.952, 1.942, 4.752], [3.95, 0.022, 6.135], [5.915, 0.001, 7.478], [5.942, 1.958, 8.83], [3.949, 1.996, 10.14], [3.928, 3.961, 0.64], [5.935, 3.952, 1.977], [5.966, 5.96, 3.373], [3.927, 5.972, 4.732], [3.954, 3.934, 6.085], [5.969, 3.958, 7.47], [5.938, 5.957, 8.823], [3.953, 5.918, 10.133], [0.004, 0.0, 11.497], [1.945, 7.893, 12.851], [1.973, 1.978, 14.203], [0.005, 1.996, 15.589], [0.028, 3.957, 11.464], [1.977, 3.978, 12.827], [1.949, 5.936, 14.182], [0.029, 5.918, 15.568], [3.952, 7.909, 11.503], [5.968, 0.003, 12.831], [5.94, 1.951, 14.227], [3.952, 1.942, 15.582], [3.928, 3.961, 11.469], [5.935, 3.952, 12.807], [5.966, 5.96, 14.203], [3.927, 5.972, 15.561], [0.0, 0.0, 16.956], [1.978, 0.0, 18.38], [1.978, 1.978, 19.803], [0.0, 1.978, 21.226], [0.0, 0.0, 22.649], [1.978, 0.0, 24.072], [1.978, 1.978, 25.496], [0.0, 1.978, 26.919], [0.0, 0.0, 28.342], [1.978, 0.0, 29.765], [1.978, 1.978, 31.188], [0.0, 1.978, 32.612], [0.0, 3.957, 16.956], [1.978, 3.957, 18.38], [1.978, 5.935, 19.803], [0.0, 5.935, 21.226], [0.0, 3.957, 22.649], [1.978, 3.957, 24.072], [1.978, 5.935, 25.496], [0.0, 5.935, 26.919], [0.0, 3.957, 28.342], [1.978, 3.957, 29.765], [1.978, 5.935, 31.188], [0.0, 5.935, 32.612], [3.957, 0.0, 16.956], [5.935, 0.0, 18.38], [5.935, 1.978, 19.803], [3.957, 1.978, 21.226], [3.957, 0.0, 22.649], [5.935, 0.0, 24.072], [5.935, 1.978, 25.496], [3.957, 1.978, 26.919], [3.957, 0.0, 28.342], [5.935, 0.0, 29.765], [5.935, 1.978, 31.188], [3.957, 1.978, 32.612], [3.957, 3.957, 16.956], [5.935, 3.957, 18.38], [5.935, 5.935, 19.803], [3.957, 5.935, 21.226], [3.957, 3.957, 22.649], [5.935, 3.957, 24.072], [5.935, 5.935, 25.496], [3.957, 5.935, 26.919], [3.957, 3.957, 28.342], [5.935, 3.957, 29.765], [5.935, 5.935, 31.188], [3.957, 5.935, 32.612]]}, "superlattice_after_relaxing": {"cell_A": [[7.914, 0.0, 0.0], [0.0, 7.914, 0.0], [0.0, 0.0, 33.323]], "symbols": ["Si", "Si", "Ge", "Si", "Ge", "Si", "Si", "Si", "Si", "Si", "Si", "Si", "Si", "Ge", "Si", "Si", "Ge", "Si", "Ge", "Si", "Si", "Si", "Si", "Si", "Si", "Ge", "Ge", "Ge", "Ge", "Ge", "Si", "Si", "Si", "Si", "Ge", "Si", "Si", "Si", "Si", "Si", "Ge", "Si", "Ge", "Si", "Si", "Ge", "Ge", "Ge", "Ge", "Ge", "Ge", "Ge", "Ge", "Ge", "Ge", "Ge", "Ge", "Ge", "Ge", "Ge", "Ge", "Ge", "Ge", "Ge", "Ge", "Ge", "Ge", "Ge", "Ge", "Ge", "Ge", "Ge", "Ge", "Ge", "Ge", "Ge", "Ge", "Ge", "Ge", "Ge", "Ge", "Ge", "Ge", "Ge", "Ge", "Ge", "Ge", "Ge", "Ge", "Ge", "Ge", "Ge", "Ge", "Ge", "Ge", "Ge"], "positions_A": [[0.005, 0.001, 0.67], [1.939, 7.893, 2.029], [1.973, 1.975, 3.385], [0.005, 1.994, 4.768], [0.009, 7.911, 6.124], [2.001, 0.004, 7.489], [1.972, 1.952, 8.829], [0.008, 1.962, 10.159], [0.029, 3.955, 0.663], [1.977, 3.977, 2.015], [1.947, 5.937, 3.361], [0.029, 5.919, 4.746], [0.005, 3.959, 6.073], [1.946, 3.953, 7.482], [1.976, 5.962, 8.822], [0.003, 5.952, 10.152], [3.951, 7.909, 0.693], [5.973, 0.003, 2.007], [5.941, 1.948, 3.406], [3.952, 1.939, 4.761], [3.95, 0.022, 6.143], [5.915, 0.001, 7.483], [5.942, 1.957, 8.834], [3.949, 1.995, 10.14], [3.926, 3.961, 0.664], [5.934, 3.951, 1.992], [5.968, 5.962, 3.382], [3.927, 5.974, 4.739], [3.954, 3.933, 6.091], [5.969, 3.957, 7.476], [5.938, 5.958, 8.826], [3.953, 5.918, 10.133], [0.004, -0.0, 11.5], [1.947, 7.893, 12.853], [1.973, 1.984, 14.2], [0.006, 1.983, 15.584], [0.028, 3.957, 11.456], [1.973, 3.977, 12.817], [1.946, 5.929, 14.175], [0.031, 5.931, 15.562], [3.952, 7.909, 11.503], [5.966, 0.004, 12.833], [5.942, 1.957, 14.224], [3.951, 1.975, 15.574], [3.927, 3.961, 11.466], [5.939, 3.951, 12.797], [5.97, 5.954, 14.197], [3.926, 5.94, 15.548], [0.011, -0.003, 16.936], [1.973, 0.005, 18.386], [1.975, 1.981, 19.806], [-0.002, 1.979, 21.225], [-0.001, -0.0, 22.647], [1.979, 0.0, 24.069], [1.979, 1.979, 25.493], [-0.001, 1.978, 26.915], [-0.002, 0.001, 28.34], [1.978, -0.0, 29.758], [1.975, 1.977, 31.176], [0.01, 1.978, 32.62], [0.006, 3.96, 16.941], [1.978, 3.954, 18.379], [1.979, 5.935, 19.799], [-0.0, 5.936, 21.221], [-0.001, 3.959, 22.647], [1.979, 3.957, 24.069], [1.979, 5.936, 25.494], [-0.002, 5.937, 26.916], [-0.001, 3.957, 28.336], [1.975, 3.957, 29.759], [1.973, 5.936, 31.178], [0.004, 5.935, 32.621], [3.947, 0.023, 16.959], [5.942, -0.001, 18.367], [5.939, 1.979, 19.793], [3.959, 1.98, 21.22], [3.958, 0.001, 22.644], [5.935, 0.0, 24.07], [5.935, 1.979, 25.492], [3.958, 1.979, 26.917], [3.959, 0.0, 28.342], [5.936, 0.001, 29.771], [5.938, 1.983, 31.195], [3.946, 1.998, 32.608], [3.953, 3.937, 16.951], [5.938, 3.959, 18.368], [5.936, 5.936, 19.795], [3.958, 5.936, 21.22], [3.959, 3.958, 22.645], [5.935, 3.958, 24.07], [5.935, 5.936, 25.492], [3.958, 5.936, 26.918], [3.957, 3.957, 28.341], [5.938, 3.956, 29.763], [5.94, 5.931, 31.188], [3.952, 5.914, 32.6]]}, "run_times": ["r²SCAN+rVV10 relaxation of a strained layer in VASP, 2 runs (4 to 32 atoms): 183 to 957 s each on 16 vCPUs (AMD EPYC, Intel Xeon).", "r²SCAN and HSE06 levels of a strained layer in VASP, 2 runs (4 to 32 atoms): 183 to 1,001 s each on 16 vCPUs (AMD EPYC, Intel Xeon).", "r²SCAN levels of a strained layer, without and with spin–orbit coupling, in VASP, 2 runs (4 to 32 atoms): 90 to 406 s each on 16 vCPUs (AMD EPYC, Intel Xeon).", "r²SCAN relaxation of the superlattice in VASP (96 atoms): 1,529 s on 60 vCPUs (AMD EPYC)."]}